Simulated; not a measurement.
{"formula": "Sr2ZnSbAs", "space_group": "Cmc2_1", "property": "band gap under pressure", "method": {"name": "r²SCAN+rVV10, from cells of slightly less and more volume with the shape and atoms relaxed, at 0 K", "program": "dft", "known_error": "In our tests of r²SCAN on nine mostly stiff crystals without moments, the gap's dE/d ln V was on average 1.0 eV from the measured one and its dE/dP 7 meV per GPa, though a soft crystal's error per GPa can be many times that."}, "notes": ["The slopes leave out spin–orbit coupling, which can change them."], "caution": "Some of these results are doubtful; see the notes after them.", "values": {"gap_slope_with_pressure_meV_per_GPa": -20.7, "gap_slope_with_log_volume_eV": 0.81, "least_direct_gap_slope_with_log_volume_eV": 0.61, "hydrostatic_bulk_modulus_GPa": 39.0}, "structure": {"cell": {"a": 4.412, "b": 18.491, "c": 7.268}, "sites": [["Sr", "4a", 0, 0.0122, 0], ["Sr", "4a", 0, 0.1946, 0.2496], ["Zn", "4a", 0, 0.3747, 0.0809], ["Sb", "4a", 0, 0.1657, 0.7494], ["As", "4a", 0, 0.428, 0.7753]], "relaxed_in": "r²SCAN+rVV10", "starting_structure": "a calculated one, made by putting other elements into a structure from the Materials Project or the Crystallography Open Database and relaxing it with the learned potential PET-OMat"}, "ground_state": {"method": "r²SCAN+rVV10", "program": "dft", "energy_above_hull_meV_per_atom": 2, "band_gap_eV": 0.42, "band_gap_with_spin_orbit_eV": 0.36, "magnetic_order": "none"}, "notes_on_the_results": {"notes": ["With 2% less and more volume (steps of 0.02 in ln V), and the shape and atoms relaxed, the pressure changes by +0.81 and −0.75 GPa, which is a bulk modulus of 39.0 GPa. Each 1% of volume changes a by 0.19%, b by 0.34% and c by 0.47%.", "The r²SCAN+rVV10 gap changes by −15 meV when squeezed and by +17 meV when stretched, so dE/d ln V is 0.81 eV and dE/dP is −20.7 meV per GPa.", "The least direct gap changes by −15 meV when squeezed and by +10 meV when stretched, so its dE/d ln V is 0.61 eV and its dE/dP is −15.6 meV per GPa.", "A slope of under 1 eV in the volume is within the method's error, so even its sign is unsure.", "The remaining notes are on the crystal's structure and ground state.", "In r²SCAN+rVV10, a gap as narrow as this crystal's is often half the real one, or less."]}, "run_times": {"this_property": ["r²SCAN+rVV10 relaxation in a fixed cell, 6 runs (10 atoms, 120 k-points): from 15 s (2 steps) to 34 s (4 steps) on 16 vCPUs (AMD EPYC), summing to 2.3 min.", "r²SCAN+rVV10 single point with band energies, 3 runs (10 atoms, 120 k-points, bands at 32 k-points): 10 to 12 s each on 16 vCPUs (AMD EPYC), summing to 34 s.", "Together these used 46 vCPU-minutes."]}}